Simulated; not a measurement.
{"formula": "C14H10N2", "space_group": "P2_1/c", "property": "refractive index and optical absorption", "method": {"name": "r²SCAN+rVV10 by independent particles, moved to HSE06's gap, without excitons, local fields, phonons or spin–orbit coupling", "program": "dft", "known_error": "In our tests on three crystals of molecules or rare-gas atoms the refractive index was 6 to 9% too high, partly because their relaxed cells are denser than the measured ones."}, "notes": ["Local fields, which are strong in a molecule or a molecular ion, would lower the index most along its bonds, and can halve the birefringence.", "The onsets rest on HSE06's gap, which is too narrow in such crystals, and leave out excitons, which lower a real edge and so take back much of that error, or reverse it. In our two tests, that gap lay 0.3 and 0.4 eV above the measured edge of absorption.", "Coordinates of k are in the reciprocal axes of the conventional cell.", "The remaining notes are on the crystal's structure and ground state.", "In a crystal of molecules, the gap in r²SCAN+rVV10 was typically 35 to 45% narrower than by G₀W₀ in our tests."], "values": {"refractive_index_at_long_wavelengths": 2.0, "electronic_permittivity": 4.01, "refractive_index_at_589_nm": 2.13, "refractive_index_at_589_nm_by_polarisation": {"at 29° from c": 1.7, "along b": 2.01, "at 37° from a": 2.58}, "birefringence_at_long_wavelengths": 0.707, "birefringence_at_589_nm": 0.882, "abbe_number": 9.3, "onset_of_direct_absorption_at_1_per_μm_eV": 3.35, "onset_above_band_gap_eV": 0.03, "onset_of_direct_absorption_at_10_per_μm_eV": 3.37, "direct_absorption_at_589_nm_per_μm": 0, "efficiency_of_an_ideal_solar_cell_0.5_μm_thick_by_direct_absorption_percent": 2.0}, "structure": {"cell": {"a": 10.517, "b": 5.505, "c": 8.071, "beta": 98.69}, "sites": [["C", "4e", 0.0086, 0.1054, 0.0479], ["C", "4e", 0.1326, 0.0988, 0.1462], ["C", "4e", 0.1874, 0.6264, 0.602], ["C", "4e", 0.2051, 0.2514, 0.263], ["C", "4e", 0.3112, 0.6946, 0.672], ["C", "4e", 0.3278, 0.1803, 0.3339], ["C", "4e", 0.3801, 0.5404, 0.7886], ["H", "4e", 0.1192, 0.598, 0.9266], ["H", "4e", 0.1664, 0.0762, 0.796], ["H", "4e", 0.3514, 0.6353, 0.1373], ["H", "4e", 0.384, 0.2015, 0.9247], ["H", "4e", 0.4761, 0.5937, 0.8453], ["N", "4e", 0.1, 0.7485, 0.487]], "relaxed_in": "r²SCAN+rVV10", "starting_structure": "a measured one from the Crystallography Open Database"}, "ground_state": {"method": "r²SCAN+rVV10", "program": "dft", "energy_above_hull_meV_per_atom": 171, "magnetic_order": "none"}, "notes_on_the_results": {"notes": ["Every transition is moved up by 0.62 eV, which makes the least direct gap 3.35 eV, as in HSE06. The band gap in HSE06 is 3.32 eV, and without phonons nothing is absorbed between the two.", "The transition across r²SCAN+rVV10's least direct gap, at a point near k = (0, 0.3, 0), is weak: its Kane energy 2|p|²/m is 0.40 eV, as a mean over polarisations. The first transition at that point whose mean Kane energy is 1 eV or more lies 0.20 eV higher. But absorption is strong just above that gap, so the transition across the least direct gap doesn't describe the edge.", "Some polarisation reaches 1 per μm at 3.35 eV, and at 4.08 eV all of them do, a spread of 0.73 eV. The first polarisation lies along b and the last at 36° from c, 90° apart.", "Up to 10 eV, the mean ε₂, smoothed by 0.1 eV, has 6 peaks, of which the lowest in energy and the most prominent are 4.3 at 3.5 eV, 7.4 at 4.4 eV, 3.4 at 5.6 eV and 3.2 at 6.7 eV.", "The remaining notes are on the crystal's structure and ground state.", "Its volume ends 7% smaller than in the measured structure from which it began. The calculation leaves out thermal and zero-point expansion."]}, "run_times": {"this_property": ["HSE06 single point with band energies (52 atoms, 24 k-points, bands at 6 k-points): 45 s on 16 vCPUs (Intel Xeon).", "r²SCAN+rVV10 single point with independent-particle optics (52 atoms, 36 k-points, 194 bands, k·p interpolation between the k-points): 38 s on 16 vCPUs (Intel Xeon).", "r²SCAN+rVV10 single point with independent-particle optics (52 atoms, 36 k-points, 1 k-point for the optics, 71 empty bands): 18 s on 16 vCPUs (Intel Xeon).", "Together these used 27 vCPU-minutes."]}}